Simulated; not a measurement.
{"formula": "Ba4Ga3Sn", "space_group": "Pmm2", "property": "plasma frequency and Fermi velocity", "method": {"name": "r²SCAN", "program": "The DFT code and BoltzTraP2 26.3.1", "known_error": "In our tests on 28 metals, its plasma frequencies missed the measured ones by 13% in the median and were mostly too high, most of all in the magnets Fe and FeSn, at 1.7 and 2.6 times the measured."}, "notes": ["BoltzTraP2 interpolated the bands from 330 irreducible k-points. The sums over the Fermi surface are at 300 K, without spin–orbit coupling. The plasma frequency is Drude's, unscreened. All electrons are taken to have one mean free path λ, which isn't calculated. Correlations that make electrons heavier are left out.", "These are the figures of the magnetic order that is given, and can change much with that order."], "caution": "The crystal's structure or ground state is in some doubt; see the notes after the results.", "values": {"plasma_frequency_eV": 1.88, "rms_fermi_velocity_1e5_m_per_s": 2.93, "resistivity_times_mean_free_path_1e-16_ohm_m2": 45.0, "lowest_plasma_frequency_eV": 0.76, "highest_plasma_frequency_eV": 2.39, "resistivity_times_mean_free_path_along_best_axis_1e-16_ohm_m2": 28.5, "resistivity_times_mean_free_path_along_worst_axis_1e-16_ohm_m2": 197, "spin_polarisation_of_current_percent": 5}, "structure": {"cell": {"a": 4.56, "b": 5.135, "c": 12.57}, "sites": [["Ba", "1a", 0, 0, 0], ["Ba", "1b", 0, 0.5, 0.4945], ["Ba", "1c", 0.5, 0, 0.7144], ["Ba", "1d", 0.5, 0.5, 0.219], ["Ga", "1a", 0, 0, 0.3043], ["Ga", "1b", 0, 0.5, 0.7865], ["Ga", "1c", 0.5, 0, 0.4082], ["Sn", "1d", 0.5, 0.5, 0.9206]], "relaxed_in": "r²SCAN", "starting_structure": "a calculated one from the Alexandria database"}, "ground_state": {"method": "r²SCAN", "program": "dft", "energy_above_hull_meV_per_atom": 75, "magnetic_order": "ferromagnetic", "kind_of_order_is_decided_in_this_method": false}, "notes_on_the_results": {"notes": ["The plasma frequency is 2.39 eV along a, 2.07 along b and 0.76 along c, with a root mean square of 1.88.", "The resistivity times λ is 28.5 × 10⁻¹⁶ Ω m² along a, 37.7 along b and 197 along c, with a harmonic mean of 45.0.", "The mean plasma frequency is 1.36 eV for the majority spin and 1.30 eV for the minority spin, which add in squares. In these sums the two spins have 0.28 and 0.31 states per eV and atom, with root-mean-square velocities of 3.07 and 2.79 × 10⁵ m/s. With one relaxation time, the current's spin polarisation is 5%, in favour of the majority spin.", "The remaining notes are on the crystal's structure and ground state.", "The magnetic order is undecided, since the lowest states are too close to rank with confidence. DFT often gives a metal weak moments that the real one lacks, so this one's may not be real."]}, "run_times": {"this_property": ["r²SCAN single point with band energies, 5 runs (8 atoms, 294 k-points, spin-polarised): from 37 s (bands at 56 k-points) to 61 s (bands at 320 k-points) on 16 vCPUs (AMD EPYC), summing to 4.2 min.", "BoltzTraP2, band interpolation and Boltzmann transport, 3 runs (8 atoms, 11 bands): from 4 s (56 irreducible k-points) to 5 s (330 irreducible k-points) on 4 vCPUs (AMD EPYC), summing to 13 s.", "Together these used 69 vCPU-minutes."]}}